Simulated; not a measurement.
{"formula": "Zr5Si3", "space_group": "P6_3/mcm", "property": "sound speeds, the Debye temperature, and rough estimates of the thermal conductivity", "method": {"name": "Christoffel's equation for sound, starting from the crystal as relaxed in BEEF-vdW", "program": "VASP 6.6.1", "run_in": "BEEF-vdW", "by_quantity": ["Debye temperature, longitudinal speed of sound, transverse speed of sound: BEEF-vdW, from the elastic constants"], "in_general": "The elastic constants, from strained cells in the ground state's own method, give the speeds and the Debye temperature. Cahill's model gives the conductivity of a glass, and Slack's formula a rough one for the crystal, with no scattering calculated and the anharmonicity guessed from Poisson's ratio. In our test on 51 measured crystals, with r²SCAN's elastic constants, Slack's was typically off by a factor of 2.6, either way. The ground state's own program gives the stresses. Our own scripts fit the elastic constants to them, and apply the published formulas."}, "structure": {"cell": {"a": 7.995, "c": 5.572}, "sites": [["Zr", "4d", "1/3", "2/3", 0], ["Zr", "6g", 0.2529, 0, 0.25], ["Si", "6g", 0.6099, 0, 0.25]], "relaxed_in": "BEEF-vdW", "starting_structure": "a measured one from the Crystallography Open Database"}, "values": {"longitudinal_sound_speed_of_a_polycrystal_in_km/s": 6.48, "shear_sound_speed_of_a_polycrystal_in_km/s": 3.82, "Debye_mean_of_the_sound_speeds_in_km/s": 4.23, "highest_sound_speed_in_any_direction_in_km/s": 6.73, "lowest_sound_speed_in_any_direction_in_km/s": 3.65, "acoustic_impedance_of_a_polycrystal_in_MRayl": 37.7, "Debye_temperature_from_the_elastic_constants_in_K": 470, "least_lattice_thermal_conductivity_at_300_K_by_Cahill's_model_in_W/(m_K)": 0.95, "lattice_thermal_conductivity_at_300_K_by_Slack's_formula_in_W/(m_K)": null}, "notes_on_the_results": {"notes": ["Sound, from the elastic constants by VASP's BEEF-vdW: in a polycrystal 6.48 km/s lengthwise and 3.82 in shear, from a bulk modulus of 131 GPa, a shear modulus of 85.1 GPa and a density of 5.82 g/cm³. Its acoustic impedance is 37.7 MRayl.", "The three waves' speeds in km/s are 6.73, 3.83 and 3.65 along a; 6.47, 3.65 and 3.65 along c. Over all directions they range from 3.65 to 6.73.", "Debye temperature: 470 K, from a mean speed of 4.23 km/s, which is over the single crystal's directions and weights the slowest waves most.", "Cahill's model gives 0.95 W/(m K) at 300 K for the conductivity that its lattice would have as a glass, which is roughly the least that it could have.", "In BEEF-vdW it is a metal, whose electrons carry and scatter heat, so Slack's estimate is left out."]}, "run_times": {"this_calculation": ["The learned potential PET-OMat, finite-difference Hessian to precondition DFT's relaxation, 4 runs (16 atoms): 9 to 11 s each on 4 vCPUs (Intel Xeon), summing to 39 s.", "VASP, BEEF-vdW relaxation in a fixed cell for the elastic constants, 4 runs (16 atoms, 704 k-points): from 5.8 min (3 steps) to 51 min (4 steps) on 32 vCPUs, summing to 92 min.", "Together these used 49 vCPU-hours."]}}